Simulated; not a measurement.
{"formula": "BaTe", "space_group": "P6_3/mmc", "property": "point defect", "of": {"defect": "O on Te's site"}, "method": {"name": "r²SCAN+rVV10 supercell at one k-point, searched from several starting structures in PBEsol, corrected for its size, and set against HSE06's band edges", "program": "VASP 6.6.1, with our DFT code for the band edges and the permittivity, and pydefect 0.10.1 for the correction"}, "notes": ["Charges from +2 to −2 were calculated, in a supercell of 48 atoms whose images lie 9.6 Å apart. There, at one mean-value k-point, away from Γ, VASP relaxed 17 defect structures with PBEsol, and then, with r²SCAN+rVV10, the best at each charge that the defect held. A relaxation stops, often at its first step in the second functional, once it is predicted to gain under 4 meV more in the first or 8 meV in the second, and that gain is counted. One that runs out of steps may have up to 50 meV left. The size correction (after Kumagai and Oba) uses a static permittivity of 9.3 to 13.2 by axis.", "O₂ is taken as no richer than at 1000 K and 1 bar, and all else is at 0 K.", "The remaining notes are on the crystal's structure and ground state.", "The gap in r²SCAN+rVV10 is typically 20 to 30% too narrow, by our tests."], "caution": "Some of these results are doubtful; see the notes after them.", "structure": {"cell": {"a": 4.803, "c": 8.586}, "sites": [["Ba", "2c", "1/3", "2/3", 0.25], ["Te", "2a", 0, 0, 0]], "relaxed_in": "r²SCAN+rVV10", "starting_structure": "a calculated one from the Alexandria database"}, "values": {"host_band_gap_eV": 2.01, "stable_charges": [2, 0], "transition_levels": [{"charges": "+2/0", "above_valence_band_eV": 0.17, "below_conduction_band_eV": 1.83}], "formation_energy_with_fermi_level_at_valence_band_top_eV": {"+2": 1.46, "+1": 2.1, "0": 1.81}, "formation_energy_with_fermi_level_in_mid_gap_eV": 1.81, "growth_for_these_energies": {"favours_the_defect": "most", "chemical_potentials_from_elements_at_0_K_eV": {"O": -2.42, "Te": -0.48}, "in_equilibrium_with": ["solid Ba₂OTe from the Materials Project"]}, "capture_of_a_carrier": {"charge_before": 2, "captures": "electron", "zero_phonon_line_eV": 1.37, "relaxation_energy_eV": 0.69, "mean_phonon_energy_meV": 11, "huang_rhys_factor": 63.3, "classical_barrier_to_nonradiative_capture_eV": 0.17, "emission_peak_if_radiative_eV": 0.68, "emission_width_at_300_K_eV": 0.45}}, "ground_state": {"method": "r²SCAN+rVV10", "program": "our DFT code", "energy_above_hull_meV_per_atom": 79, "magnetic_order": "none"}, "notes_on_the_results": {"notes": ["Aligned by the mean electrostatic potential, HSE06's valence-band top lies 0.24 eV below r²SCAN+rVV10's, and its conduction-band bottom 0.24 eV above r²SCAN+rVV10's, whose gap is 1.53 eV with the supercell's settings. These values leave out spin–orbit coupling, which narrows the ground state's gap by 0.09 eV. Unless it is said below, a deep level stays put while those edges move, so its depth changes by that edge's shift.", "The level (+2/0) takes more than one electron at once (negative U), and there the charge +1 lies 0.47 eV higher.", "At a charge of 0, it has 3 Ba at 2.48 to 2.51 Å, where Te had 6 Ba at 3.51 Å (of which 3 Ba are now 4.72 to 4.78 Å away), and lies 1.6 Å off the site. At a charge of +2, it has 1 Te at 2.11 Å and 3 Ba at 2.70 to 2.74 Å, where Te had 6 Ba at 3.51 Å (of which 3 Ba are now 5.56 Å away), and lies 2.5 Å off the site.", "At a charge of +2 the defect can capture an electron from the conduction-band bottom, which frees 1.37 eV. The atoms then move, by 5.5 amu^½ Å in mass-weighted distance, and give 0.69 eV to phonons, so the emission peaks at 0.68 eV. Of that relaxation, 0.06 eV is the correction for the cell's size, mostly for the ions' polarisation beyond it. The motion and its forces are only those within the cell. By the forces that set off that motion, the phonons' mean energy is 11 meV, and so the Huang–Rhys factor is 63. That makes the band 0.20 eV wide at half its height in the cold, and 0.45 eV at 300 K. The two states' parabolas cross 0.17 eV up, which is the classical barrier to capture without light. Any error in HSE06's gap passes into these energies. This capture is at the level (+2/+1), 0.64 eV above the valence-band top and 1.37 eV below the conduction-band bottom. That isn't among the levels above, since the state at a charge of +1 misses being stable by 0.47 eV where it comes nearest. In that state, with one unpaired electron and 83% of the atoms' spin on one O and one Te, it has 3 Ba at 2.60 Å and 1 Te at 2.75 Å, where Te had 6 Ba at 3.51 Å (of which 3 Ba are now 4.98 Å away), and lies 1.8 Å off the site. Stiff modes rule the phonons' mean energy, so the Huang–Rhys factor is a lower bound. In our tests in GaN, this method's emission peaks were 0.15 to 0.9 eV too low.", "That near the valence-band top, and at so high a charge, (+2/0) may not lie in the gap at all, given the error of the correction for the cell's size.", "The level (+2/0) lies inside r²SCAN's own valence band, and would leave the gap if it moved with that edge to HSE06's. At a charge of +2 it has moved so far that it is really an interstitial beside a vacancy. An electron that might trap itself beside it wasn't sought. Only the nearest neighbours are listed, so longer bonds may be left out.", "The remaining notes are on the crystal's structure and ground state.", "The crystal lies 79 meV per atom above another structure of this formula, a measured one (COD 9008602) in space group Fm-3m."], "on_the_method": {"known_error": "This sort of defect wasn't checked systematically, but donors' levels deeper than 0.1 eV were 0.4 eV from measured ones on average, and anion vacancies' 0.6 eV; formation energies were 0.5 eV off for Schottky and Frenkel pairs, nearly all in halides, and a like calculation of neutral oxygen vacancies was 0.8 eV off."}}, "run_times": {"this_property": ["Our DFT code, r²SCAN single point, 2 runs (4 atoms): 4 s (75 k-points) and 5 s (320 k-points) on 4 vCPUs (AMD EPYC).", "Our DFT code, r²SCAN single point with band energies, 3 runs (4 atoms): from 5 s (75 k-points, bands at 19 k-points) to 7 s (144 k-points, bands at 4 k-points) on 4 vCPUs, summing to 19 s.", "Our DFT code, HSE06 single point with band energies (4 atoms, 75 k-points, bands at 1 k-point): 20 s on 16 vCPUs (Intel Xeon).", "Our DFT code, r²SCAN DFPT Γ-point phonons, permittivity and Born charges with their ground state (4 atoms, 144 k-points, 405-point k-mesh for the density and further k-points of its own for the field's response): 99 s on 4 vCPUs (Intel Xeon).", "pydefect, finite-size charge corrections, 19 runs: 2 to 6 s each on 4 vCPUs, summing to 70 s.", "Its runs, timed or not, include those on the perfect crystal, and any on an element, but not those behind its hull of competing phases."]}}